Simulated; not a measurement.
{"material": "amorphous SiO₂/largely crystalline HfO₂ with an oxide layer of 75% Ba and 25% Y", "family": "dipole layers between amorphous silica and largely crystalline hafnia", "design": {"dopant": "Ba", "codopant": "Y", "share": 25}, "added_cations_1e14_per_cm2": {"Ba": 5.44, "Y": 1.81}, "method": "Learned potentials made this structure. NEP89 quenched the two films, and PET-MAD relaxed them, and then, with every mass set to 25 u, melted the middle of the stack at 5000 K, held it at 3200 K for 4.5 ps, cooled it to 1400 K in 9 ps and then to 100 K, and relaxed it. r²SCAN at 500 eV (PAW, Γ point, dipole correction) then relaxed it for up to 12 steps, towards 0.12 eV/Å. Atoms tagged 0 stayed where the potentials put them, and those tagged 2 moved as one body. The undoped stacks' and crystalline oxides' values were calculated beforehand in the DFT code, with the same PAW files. A threshold shift is the vacuum step of a blank, which is the same stack with a layer of HfO₂, less this stack's.", "check_against_measurements": "This method missed its check: for six elements, differences between mean shifts were 0.32 V off, where 0.25 was allowed and predicting no change gives 0.44. That supports a large change's direction, and not its size. The other quantities are unchecked. No measured shift was compared for Ba. Measured with Y alone, in other stacks: −0.14 V for 0.1 nm of its oxide, and −0.22 V for 0.7 nm (Zheng et al., IEEE Transactions on Electron Devices, 2022).", "limits": "There is no silicon channel, gate metal or fixed charge, and the layer was put at the interface by hand. The potentials have no explicit long-range electrostatics. PET-MAD's energies favour large dipoles more than r²SCAN's do, so it probably exaggerates differences between layers. The slab's free faces can set its gap. The melt's height is fixed by an assumed volume for each oxide, which the added thickness mostly repeats.", "note": "This is one small glass. Its step scatters from glass to glass by 0.6 to 1.2 V, depending on the layer, so only the mean of many is a prediction. A state's shares are as the DFT code divides it among the atoms, and another division would give other shares.", "zero_of_the_shifts": "The blank only adds HfO₂ to HfO₂, which should shift nothing, yet its vacuum step lies 0.26 ± 0.05 V from that of the stack with no layer, for an unknown cause. So the zero of these shifts is unsure by about that much, and those from the blank were mostly more negative than the measured ones.", "threshold_shift_of_all_cells_V": {"mean": -1.22, "standard_error": 0.086, "cells": 128, "mean_from_the_stack_with_no_layer": -0.955}, "r2SCAN": {"vacuum_step_hafnia_less_silica_eV": -1.962, "slab_gap_eV": 3.543, "highest_filled_state_shares": {"O": 0.94, "Si": 0.03, "Hf": 0.0, "Ba": 0.02, "Y": 0.0}, "lowest_empty_state_shares": {"O": 0.43, "Si": 0.0, "Hf": 0.56, "Ba": 0.0, "Y": 0.0}, "threshold_shift_V": 0.318, "largest_force_left_eV_per_angstrom": 0.09, "dopants": {"Ba": {"effective_coordination_number": 5.36, "oxygen_bond_angstrom": 2.729, "share_of_its_oxygens_on_Si": 0.47, "share_of_its_oxygens_on_Hf": 0.62}, "Y": {"effective_coordination_number": 5.92, "oxygen_bond_angstrom": 2.318, "share_of_its_oxygens_on_Si": 0.42, "share_of_its_oxygens_on_Hf": 0.58}}, "Si_O_Si_bridges": 43, "oxygens_on_one_Si": 10, "O_O_bonds": 0}, "structure_from_the_learned_potentials": {"cell_angstrom": [10.5, 10.5, 30.0], "elements": "O Si Si O O Si Si O O Si O O Si O O O O O Si O O O O O O O O O Si O O Si O O O Si Si O O O Si O O O Si O O Si O O Si Si Si O Si O O O O Si O O Si Si Si O Si Si O O O O O O Hf O Hf Hf O O O O Hf Hf O Hf O O O O O O Hf Hf O O Hf Hf O O Hf O O Hf Hf O O O O Hf Hf O O Hf O O Hf O O O O O Hf O O Hf O Hf O Hf O O O O Hf O O O Hf O O O O Hf Ba O O O O Ba Ba Ba O Y O Ba O O Y O Ba", "tags": "01110100000101101000111101010101000000001111011110100011100101011101100111221122212122111222121122112212222111121121112212121211122222121122112111111111111111111", "positions_angstrom": [[0.079, 10.281, 7.838], [9.816, 2.692, 10.47], [6.916, 5.698, 11.14], [0.684, 3.435, 9.935], [1.404, 2.57, 7.634], [7.008, 3.401, 9.246], [5.028, 10.358, 7.202], [2.867, 2.865, 5.524], [10.083, 4.404, 7.858], [9.795, 4.608, 6.246], [2.537, 8.238, 8.606], [8.524, 3.2, 9.653], [1.362, 2.436, 6.013], [8.468, 6.854, 14.23], [4.613, 0.403, 11.135], [9.0, 10.304, 5.679], [7.711, 7.051, 10.675], [5.268, 10.115, 8.781], [1.043, 3.939, 8.434], [8.203, 4.44, 5.895], [8.72, 9.2, 9.506], [5.488, 6.216, 11.802], [1.863, 2.013, 12.395], [9.825, 9.102, 14.735], [4.459, 1.349, 6.899], [1.56, 1.304, 14.968], [0.972, 0.906, 5.622], [4.599, 8.266, 10.443], [0.024, 10.211, 6.201], [2.292, 4.574, 11.839], [4.045, 9.175, 6.669], [4.684, 1.996, 10.801], [6.815, 3.069, 7.678], [0.403, 8.743, 5.679], [2.076, 5.134, 8.039], [9.358, 0.05, 8.89], [3.682, 5.298, 8.261], [0.218, 3.483, 5.486], [10.279, 6.094, 5.796], [7.656, 1.917, 5.559], [4.234, 6.79, 10.963], [0.501, 6.361, 12.758], [7.573, 4.83, 12.279], [3.275, 2.55, 10.161], [0.621, 7.326, 6.419], [3.935, 5.661, 9.829], [4.399, 2.824, 12.213], [5.327, 9.679, 10.32], [6.773, 9.566, 11.037], [2.228, 7.192, 6.209], [8.562, 8.429, 13.881], [4.264, 2.882, 6.37], [7.805, 0.562, 6.424], [8.265, 0.832, 7.969], [0.899, 2.18, 13.72], [6.085, 2.323, 10.097], [6.591, 4.886, 9.743], [6.435, 10.212, 6.42], [4.238, 3.925, 7.627], [1.621, 6.055, 11.697], [4.31, 6.599, 7.508], [0.719, 8.959, 10.29], [3.308, 7.849, 7.218], [2.813, 3.097, 11.666], [1.108, 7.8, 9.301], [9.8, 1.064, 10.124], [7.058, 3.302, 6.107], [8.099, 8.6, 10.871], [1.174, 6.387, 10.173], [5.545, 3.432, 5.491], [0.199, 7.421, 8.004], [9.642, 3.083, 11.994], [9.047, 7.232, 20.897], [7.093, 4.244, 17.614], [4.15, 3.774, 22.988], [0.268, 3.776, 24.463], [4.783, 7.351, 18.342], [5.264, 3.487, 18.072], [5.566, 5.528, 22.506], [3.036, 5.523, 22.7], [2.71, 0.272, 24.511], [8.15, 1.006, 15.651], [6.814, 2.023, 24.089], [10.379, 5.353, 20.312], [8.287, 5.524, 22.701], [6.815, 9.022, 24.089], [3.673, 2.214, 18.87], [5.914, 1.535, 17.729], [4.508, 9.379, 18.301], [7.959, 7.272, 24.513], [5.519, 3.776, 24.461], [5.563, 2.026, 22.503], [3.098, 5.617, 20.134], [1.565, 9.021, 24.09], [6.427, 3.288, 20.019], [9.075, 3.835, 20.864], [1.564, 5.522, 24.091], [4.151, 7.274, 22.99], [2.956, 7.023, 11.948], [0.312, 10.142, 17.147], [1.564, 2.023, 24.089], [0.269, 0.276, 24.462], [8.553, 1.793, 18.732], [9.402, 3.774, 22.989], [9.401, 7.275, 22.989], [0.268, 7.278, 24.465], [0.314, 2.027, 22.505], [0.949, 1.767, 19.423], [6.584, 0.205, 20.255], [8.221, 2.732, 16.7], [7.75, 1.971, 20.501], [3.037, 9.022, 22.701], [4.401, 3.981, 16.45], [10.166, 0.527, 15.533], [7.96, 0.272, 24.511], [1.002, 9.474, 19.505], [2.478, 2.245, 20.488], [3.699, 3.813, 20.969], [2.709, 7.27, 24.513], [3.036, 2.025, 22.7], [3.765, 7.47, 20.827], [8.286, 9.024, 22.701], [2.003, 8.652, 20.85], [2.71, 3.773, 24.514], [9.382, 5.683, 18.701], [9.4, 0.274, 22.988], [3.451, 0.345, 20.795], [10.14, 0.424, 18.873], [10.122, 2.267, 16.736], [4.15, 0.274, 22.988], [5.518, 0.278, 24.461], [0.316, 5.528, 22.506], [8.287, 2.025, 22.699], [5.518, 7.277, 24.464], [7.892, 8.869, 20.328], [0.315, 9.027, 22.505], [1.518, 4.321, 19.781], [2.874, 6.619, 18.334], [6.815, 5.522, 24.09], [5.565, 9.027, 22.506], [1.301, 6.861, 20.488], [6.567, 7.571, 19.515], [7.96, 3.772, 24.513], [4.901, 0.53, 19.201], [1.159, 9.442, 12.526], [4.973, 5.367, 19.143], [8.726, 9.252, 18.633], [7.228, 9.282, 14.12], [10.14, 1.126, 13.511], [6.082, 5.451, 14.855], [6.795, 9.541, 16.581], [1.905, 3.324, 16.753], [5.57, 7.215, 16.636], [7.303, 5.361, 19.631], [9.159, 0.222, 20.868], [7.646, 1.436, 13.042], [8.965, 8.77, 12.244], [8.156, 3.746, 14.997], [9.451, 4.887, 13.46], [0.705, 3.677, 14.241], [0.307, 7.683, 17.574]]}, "structure_after_r2SCAN": {"cell_angstrom": [10.5, 10.5, 30.0], "elements": "O Si Si O O Si Si O O Si O O Si O O O O O Si O O O O O O O O O Si O O Si O O O Si Si O O O Si O O O Si O O Si O O Si Si Si O Si O O O O Si O O Si Si Si O Si Si O O O O O O Hf O Hf Hf O O O O Hf Hf O Hf O O O O O O Hf Hf O O Hf Hf O O Hf O O Hf Hf O O O O Hf Hf O O Hf O O Hf O O O O O Hf O O Hf O Hf O Hf O O O O Hf O O O Hf O O O O Hf Ba O O O O Ba Ba Ba O Y O Ba O O Y O Ba", "tags": "01110100000101101000111101010101000000001111011110100011100101011101100111221122212122111222121122112212222111121121112212121211122222121122112111111111111111111", "positions_angstrom": [[0.079, 10.281, 7.838], [9.804, 2.675, 10.46], [6.882, 5.676, 11.096], [0.67, 3.431, 9.932], [1.404, 2.57, 7.634], [6.991, 3.387, 9.246], [5.028, 10.358, 7.202], [2.867, 2.865, 5.524], [10.083, 4.404, 7.858], [9.795, 4.608, 6.246], [2.537, 8.238, 8.606], [8.504, 3.2, 9.667], [1.362, 2.436, 6.013], [8.399, 6.725, 14.189], [4.625, 0.389, 11.154], [9.0, 10.304, 5.679], [7.66, 7.022, 10.597], [5.268, 10.115, 8.781], [1.043, 3.939, 8.434], [8.203, 4.44, 5.895], [8.712, 9.193, 9.489], [5.472, 6.197, 11.795], [1.816, 1.95, 12.378], [9.746, 8.968, 14.683], [4.459, 1.349, 6.899], [1.468, 1.166, 14.913], [0.972, 0.906, 5.622], [4.556, 8.263, 10.466], [0.024, 10.211, 6.201], [2.266, 4.522, 11.844], [4.045, 9.175, 6.669], [4.662, 1.978, 10.801], [6.815, 3.069, 7.678], [0.403, 8.743, 5.679], [2.076, 5.134, 8.039], [9.358, 0.05, 8.89], [3.682, 5.298, 8.261], [0.218, 3.483, 5.486], [10.279, 6.094, 5.796], [7.656, 1.917, 5.559], [4.207, 6.776, 10.974], [0.468, 6.272, 12.773], [7.547, 4.775, 12.205], [3.245, 2.499, 10.16], [0.621, 7.326, 6.419], [3.909, 5.657, 9.833], [4.358, 2.794, 12.219], [5.308, 9.663, 10.316], [6.763, 9.537, 11.016], [2.228, 7.192, 6.209], [8.494, 8.295, 13.818], [4.264, 2.882, 6.37], [7.805, 0.562, 6.424], [8.265, 0.832, 7.969], [0.807, 2.074, 13.677], [6.064, 2.31, 10.098], [6.538, 4.87, 9.706], [6.435, 10.212, 6.42], [4.238, 3.925, 7.627], [1.594, 6.005, 11.702], [4.31, 6.599, 7.508], [0.702, 8.955, 10.282], [3.308, 7.849, 7.218], [2.771, 3.041, 11.664], [1.108, 7.796, 9.302], [9.795, 1.056, 10.116], [7.058, 3.302, 6.107], [8.075, 8.558, 10.826], [1.17, 6.384, 10.182], [5.545, 3.432, 5.491], [0.199, 7.421, 8.004], [9.646, 3.014, 11.998], [8.883, 7.047, 20.846], [6.971, 4.068, 17.555], [3.961, 3.592, 22.939], [0.079, 3.595, 24.413], [4.65, 7.18, 18.282], [5.142, 3.302, 17.994], [5.376, 5.347, 22.456], [2.846, 5.342, 22.651], [2.521, 0.091, 24.461], [8.046, 0.823, 15.582], [6.624, 1.841, 24.039], [10.24, 5.166, 20.254], [8.098, 5.342, 22.651], [6.625, 8.841, 24.039], [3.552, 2.046, 18.802], [5.805, 1.354, 17.657], [4.407, 9.212, 18.241], [7.77, 7.091, 24.463], [5.33, 3.595, 24.411], [5.374, 1.845, 22.454], [2.957, 5.439, 20.073], [1.376, 8.84, 24.041], [6.3, 3.096, 19.951], [8.914, 3.662, 20.81], [1.375, 5.341, 24.042], [3.962, 7.092, 22.94], [2.932, 6.97, 11.973], [0.193, 9.997, 17.096], [1.375, 1.841, 24.039], [0.079, 0.095, 24.412], [8.435, 1.611, 18.671], [9.212, 3.592, 22.939], [9.211, 7.094, 22.939], [0.079, 7.097, 24.415], [0.124, 1.846, 22.456], [0.839, 1.571, 19.341], [6.454, 0.023, 20.2], [8.088, 2.549, 16.629], [7.632, 1.797, 20.437], [2.848, 8.841, 22.651], [4.288, 3.793, 16.369], [10.069, 0.391, 15.477], [7.771, 0.091, 24.462], [0.848, 9.27, 19.46], [2.356, 2.07, 20.415], [3.557, 3.636, 20.918], [2.52, 7.089, 24.464], [2.847, 1.844, 22.65], [3.609, 7.291, 20.774], [8.097, 8.843, 22.651], [1.83, 8.458, 20.814], [2.521, 3.591, 24.465], [9.282, 5.512, 18.634], [9.211, 0.093, 22.938], [3.323, 0.177, 20.735], [10.008, 0.235, 18.827], [9.99, 2.136, 16.647], [3.96, 0.093, 22.938], [5.329, 0.096, 24.412], [0.126, 5.347, 22.457], [8.097, 1.843, 22.649], [5.328, 7.095, 24.414], [7.749, 8.684, 20.261], [0.126, 8.845, 22.455], [1.379, 4.128, 19.734], [2.727, 6.458, 18.277], [6.626, 5.341, 24.041], [5.376, 8.845, 22.456], [1.151, 6.666, 20.456], [6.433, 7.377, 19.444], [7.771, 3.591, 24.464], [4.786, 0.357, 19.142], [1.135, 9.348, 12.539], [4.826, 5.178, 19.074], [8.596, 9.06, 18.575], [7.142, 9.122, 14.033], [10.06, 1.005, 13.454], [5.974, 5.294, 14.784], [6.654, 9.366, 16.483], [1.799, 3.149, 16.721], [5.426, 7.046, 16.576], [7.169, 5.172, 19.564], [9.018, 0.04, 20.813], [7.575, 1.319, 12.98], [8.942, 8.657, 12.203], [8.016, 3.566, 14.915], [9.384, 4.782, 13.437], [0.61, 3.551, 14.259], [0.212, 7.5, 17.487]]}, "run_times": ["melt and quench of 2 cells with the learned potential PET-MAD, 64 runs (161 atoms): 1,936 to 6,638 s each on 4 vCPUs (AMD EPYC, Intel Xeon).", "r²SCAN relaxation, 128 runs (161 atoms): 107 to 960 s each on 16 vCPUs (AMD EPYC, Intel Xeon).", "HSE06 single point, 4 runs (161 atoms): 423 to 945 s each on 16 vCPUs (AMD EPYC, Intel Xeon)."]}